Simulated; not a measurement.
{"formula": "Sr2ScAlSe5", "space_group": "Cmc2_1", "property": "orbital make-up of the electronic states", "method": {"name": "r²SCAN+rVV10, with Löwdin's projections of the states", "program": "our DFT code", "known_error": "In our tests on 61 crystals, our DFT code and VASP agreed within 0.05 eV on a centre and 1 point on a share nine times in ten, but another choice of orbitals often changes a share by 10 to 60% of itself, and typically moves a centre by 0.1 eV, or by 0.3 for an early metal's d and 0.7 for a metal's p."}, "notes": ["Our DFT code projects the states on free atoms' orbitals, made orthogonal by Löwdin's method, and our own script averages over energy, so counts and shares are approximate.", "A shell's centre is the mean energy of the middle 80% of its filled states, over all its element's atoms, and its marks are the means around their 10% and 90% points. Its count includes its share of the bonds, so a formally empty shell has one too.", "Energies are from the valence-band top, and states are counted down to −17 eV. A shell may have gaps between its marks, so its centre is a mean and needn't be a level. Weight in a distant band can pull a mark far out, and the centre too.", "The shares of the highest filled and the lowest empty state are means over any states that are degenerate with them. Those within 0.3 eV can differ, since a flatter band nearby can outweigh that state.", "The rest of the states lies in shells that aren't named, such as most elements' outer s, or in no orbital, as between the atoms. Most metals' empty p shells aren't projected on, so their neighbours' counts and shares take in part of that weight.", "The empty d shell of Sr is projected on for the shares, and not for the counts.", "The d shells of Sr and Sc are wide enough to take in part of the neighbours' states, so their weight in the filled states can be too high.", "These states are calculated without spin–orbit coupling, which would split Se 4p.", "The remaining notes are on the crystal's structure and ground state.", "The gap in r²SCAN+rVV10 is typically 20 to 30% too narrow, by our tests."], "values": {"filled_shells": {"Sc 3d": {"electrons_per_atom": 1.6, "centre_eV": null, "lower_mark_eV": null, "upper_mark_eV": -0.9}, "Al 3p": {"electrons_per_atom": 1.7, "centre_eV": null, "lower_mark_eV": null, "upper_mark_eV": -1.9}, "Se 4p": {"electrons_per_atom": 5.0, "centre_eV": -1.89, "lower_mark_eV": -3.8, "upper_mark_eV": -0.6}}, "shares_within_0.3_eV_of_the_valence_band_top_percent": {"Se 4p": 91, "Sr 4d": 3, "Sc 3d": 3, "Al 3p": 1, "the rest": 2}, "shares_within_0.3_eV_of_the_conduction_band_bottom_percent": {"Sc 3d": 69, "Sr 4d": 17, "Se 4p": 6, "Al 3p": 1, "the rest": 7}, "shares_of_the_highest_filled_state_percent": {"Se 4p": 94, "Sc 3d": 2, "Sr 4d": 1, "the rest": 2}, "shares_of_the_lowest_empty_state_percent": {"Sc 3d": 63, "Sr 4d": 26, "Se 4p": 3, "the rest": 7}}, "structure": {"cell": {"a": 4.011, "b": 18.036, "c": 12.73}, "sites": [["Sr", "4a", 0, 0.1182, 0], ["Sr", "4a", 0, 0.1286, 0.362], ["Sc", "4a", 0, 0.2091, 0.6562], ["Al", "4a", 0, 0.4389, 0.2502], ["Se", "4a", 0, 0.0487, 0.6433], ["Se", "4a", 0, 0.2924, 0.0167], ["Se", "4a", 0, 0.311, 0.3075], ["Se", "4a", 0, 0.3525, 0.6781], ["Se", "4a", 0, 0.5011, 0.4104]], "relaxed_in": "r²SCAN+rVV10", "starting_structure": "a calculated one from the Alexandria database"}, "ground_state": {"method": "r²SCAN+rVV10", "program": "our DFT code", "energy_above_hull_meV_per_atom": 7, "magnetic_order": "none"}, "notes_on_the_results": {"notes": ["Part of Sc 3d lies far down, among the s bands, which pull its lower mark down to −7.9 eV, and can pull its centre too, which comes out at −2.08 eV, so neither is given as a value.", "Part of Al 3p lies far down, among the s bands, which pull its lower mark down to −12.6 eV, and can pull its centre too, which comes out at −5.99 eV, so neither is given as a value."]}, "run_times": {"this_property": ["Our DFT code, r²SCAN+rVV10 single point with density of states, 2 runs (18 atoms, 147 k-points, 980-point k-mesh for the density of states): 2.7 to 3.2 min each on 16 vCPUs (AMD EPYC).", "Of these, the runs added for the analysis of the shells (methods run: r²SCAN+rVV10) used 44 vCPU-minutes.", "Of these, the runs added for the analysis of the band edges (methods run: r²SCAN+rVV10) used 51 vCPU-minutes.", "A calculation may also rest on runs that weren't added for it."]}}